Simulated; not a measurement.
{"formula": "NaGdTiO4", "space_group": "P4/nmm", "property": "magnetic ordering temperature, exchange couplings and magnons", "method": {"name": "r²SCAN fit to collinear orders' energies, with a classical Monte Carlo", "program": "The DFT code and UppASD 6.0.2", "known_error": "Our tests had too few crystals with such spins to give its error."}, "notes": ["These values belong to the calculated collinear order, which may well not be the real one, and another order would have others.", "The couplings are from the energies of collinear orders, with the relaxed crystal held. 11 runs were made, in cells of up to 28 atoms. The k-meshes have 24 to 50 points.", "The model leaves out anisotropy, which can hold a collinear order against a small gain.", "The Curie–Weiss temperature is much rougher than an ordering temperature, and can have the wrong sign where couplings compete.", "A coupling's neighbours are the number of such pairs that an atom of its first site has, on average.", "With the same couplings, quantum spins S would have mean-field and Curie–Weiss temperatures (S + 1)/S times as large as these classical ones.", "The model leaves out the spins' dipolar energy, which matters where they order at a few kelvin.", "The remaining notes are on the crystal's structure and ground state.", "A real form can lie above another if it is made at high pressure or temperature. DFT can also misrank two forms, as r²SCAN puts rutile above anatase, and hcp Co above bcc.", "The gap in r²SCAN is typically 20 to 30% too narrow, by our tests.", "r²SCAN can choose the wrong magnetic order, or give one to a crystal that really has none."], "caution": "Some of these results are doubtful; see the notes after them.", "values": {"neel_temperature_K": null, "mean_field_temperature_K": null, "curie_weiss_temperature_K": -14, "model_keeps_the_order": false, "magnon_bandwidth_meV": null, "mean_spins_with_what_they_induce_μB": {"Gd": 7.0}, "chief_couplings": [{"pair": "Gd–Gd", "distance_Å": 3.7, "neighbours": 4, "spins": "parallel", "J_meV": -0.32}, {"pair": "Gd–Gd", "distance_Å": 3.78, "neighbours": 4, "spins": "opposed", "J_meV": -0.56}, {"pair": "Gd–Gd", "distance_Å": 5.23, "neighbours": 4, "spins": "parallel", "J_meV": -0.05}]}, "structure": {"origin_choice": 2, "cell": {"a": 3.7, "c": 12.826}, "sites": [["Na", "2c", 0.25, 0.25, 0.0828], ["Gd", "2c", 0.25, 0.25, 0.3939], ["Ti", "2c", 0.25, 0.25, 0.7678], ["O", "2c", 0.25, 0.25, 0.5672], ["O", "2c", 0.25, 0.25, 0.9044], ["O", "4f", 0.75, 0.25, 0.2709]], "relaxed_in": "r²SCAN", "starting_structure": "a calculated one from the Materials Project"}, "ground_state": {"method": "r²SCAN", "program": "dft", "energy_above_hull_meV_per_atom": 21, "magnetic_order": "antiferromagnetic"}, "notes_on_the_results": {"notes": ["They are fitted to E = −Σ J e·e over pairs of unit vectors, so a positive J favours parallel spins. There are 4 couplings, out to 10.4 Å, which take in those of longer bonds. Of the couplings, 1 is too small to tell from none, and taken as none. The fit has no separate term for 2 bonds within that reach, the shortest at 6.45 Å, so their couplings are either missing or taken in by others. The model lacks a coupling between spins two steps apart along a row of neighbours, at 7.4 Å, which no order in a merely doubled cell can show. The fit misses the energies by 0.00 meV per spin, where those energies span 2.4 meV per spin. One of the orders lies 0.14 meV per spin below the calculated order.", "All of one atom's couplings add up to: Gd +0.78 meV. In such a sum each counts as positive where it favours this order. In the model, parallel spins lie 2.3 meV per spin above this order, with the structure held.", "Cooled in UppASD, the model ends in a spiral or canted state, 0.19 meV per spin below this order. That gain is 32.3% of the cooled state's energy. In that state the Gd–Gd pairs at 3.70 Å that are parallel in this order have a mean cosine of −0.35, and the Gd–Gd pairs at 3.78 Å that are opposed in this order have a mean cosine of −0.32.", "In a classical Monte Carlo (UppASD) the cooled state orders at 0.86 K, against 4.4 K in mean field. Since that state isn't the collinear order that was calculated, neither of its temperatures is given as a value. In one direction its order has next to no stiffness, since its layers or chains are hardly coupled or since couplings cancel, and a lone layer or chain of such spins never quite orders. So the Monte Carlo's figure is only an estimate: the temperature at which the order spreads across the finite sample that was simulated, or across one of its layers. Whether and where the real crystal orders would depend on its anisotropy and on quantum fluctuations, which are left out.", "The remaining notes are on the crystal's structure and ground state.", "Another structure of this formula, one from the Materials Project in space group Pbcm, lies 7 meV per atom below the crystal."]}, "run_times": {"this_property": ["r²SCAN single point, 11 runs (spin-polarised): from 13 s (14 atoms, 50 k-points) to 56 s (28 atoms, 24 k-points) on 4 vCPUs (AMD EPYC), summing to 5.9 min.", "UppASD, classical Heisenberg Monte Carlo temperature scan with the model's ground state (2 spins and 12 couplings per cell, supercells of some thousands of spins): 67 s on 16 vCPUs (AMD EPYC).", "Together these used 42 vCPU-minutes."]}}